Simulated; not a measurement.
{"formula": "IrP3O9", "space_group": "Cc", "property": "effective masses", "method": {"name": "r²SCAN without spin–orbit coupling or phonons, as the bare bands' conductivity masses, averaged over each edge's carriers at 300 K", "program": "The DFT code and BoltzTraP2 26.3.1"}, "notes": ["A carrier's mass is the harmonic mean over directions.", "The distance to the next band is the least at one k-point, among the states within 0.1 eV of the edge.", "Spin–orbit coupling on its heavy atoms can change the masses markedly.", "Coordinates of k are in the reciprocal axes of the conventional cell.", "The remaining notes are on the crystal's structure and ground state.", "A crystal with this formula and space group has been made, but this one began from another, predicted structure, and needn't have the same arrangement of atoms.", "In our tests on compounds of Rh, Ir, Pd, Pt or Au with oxygen or a halogen, the gap in r²SCAN was typically 30 to 50% narrower than HSE06's, which may itself be too wide.", "With spin–orbit coupling a gap in r²SCAN is usually too narrow, so it needn't be nearer the real one than the gap without."], "caution": "Some of these results are doubtful; see the notes after them.", "values": {"electron_mass_mₑ": 5.5, "electron_masses_by_direction_mₑ": {"normal to the bc plane": 3.8, "along b": 5.3, "along c": 11}, "electron_density_of_states_mass_mₑ": 11, "effective_density_of_conduction_states_at_300_K_per_cm3": 9.7e+20, "conduction_bottom_at": "zone-boundary point k = (0.5, 0.5, −0.5)", "distance_to_the_next_conduction_band_eV": 0.0, "hole_mass_mₑ": 5.4, "hole_masses_by_direction_mₑ": {"at 12° from the normal to the bc plane": 2.3, "along b": 17, "at 12° from c": 19}, "hole_density_of_states_mass_mₑ": 6.1, "effective_density_of_valence_states_at_300_K_per_cm3": 3.8e+20, "valence_top_at": "zone-boundary point k = (1, 0, 0)", "distance_to_the_next_valence_band_eV": 0.05}, "structure": {"cell": {"a": 13.112, "b": 6.528, "c": 9.347, "beta": 126.61}, "sites": [["Ir", "4a", 0, 0.2416, 0], ["P", "4a", 0.1365, 0.1012, 0.8199], ["P", "4a", 0.245, 0.4482, 0.7406], ["P", "4a", 0.3625, 0.0889, 0.6785], ["O", "4a", 0.0243, 0.1134, 0.8237], ["O", "4a", 0.1196, 0.0249, 0.1742], ["O", "4a", 0.1539, 0.417, 0.087], ["O", "4a", 0.1716, 0.3241, 0.798], ["O", "4a", 0.2623, 0.0384, 0.0056], ["O", "4a", 0.2853, 0.2893, 0.6539], ["O", "4a", 0.355, 0.4603, 0.4104], ["O", "4a", 0.3905, 0.0207, 0.3383], ["O", "4a", 0.4741, 0.1402, 0.6799]], "relaxed_in": "r²SCAN", "starting_structure": "a calculated one from the Alexandria database"}, "ground_state": {"method": "r²SCAN", "program": "dft", "energy_above_hull_meV_per_atom": 16, "magnetic_order": "none"}, "notes_on_the_results": {"notes": ["HSE06 puts the conduction bottom at Γ, so the electrons' masses may differ from these.", "The remaining notes are on the crystal's structure and ground state.", "The crystal lies 16 meV per atom above another structure of this formula, one from the Materials Project in space group P-1."], "on_the_method": {"known_error": "We have no test on bands as narrow as its electrons' and holes', whose masses depend strongly on the functional, and whose real carriers often hop as small polarons."}}, "run_times": {"this_property": ["r²SCAN single point with band energies, 6 runs (26 atoms, 36 k-points): from 14 s (bands at 57 k-points) to 70 s (bands at 320 k-points) on 16 vCPUs (AMD EPYC), summing to 4.0 min.", "BoltzTraP2, band interpolation and Boltzmann transport (26 atoms, 10 bands, 591 irreducible k-points): 38 s on 4 vCPUs (AMD EPYC).", "Together these used 66 vCPU-minutes."]}}